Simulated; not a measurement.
{"film": "amorphous ZrO₂", "guest": "Cd", "method": "Plane-wave PAW DFT in our DFT code, at Γ, in fixed periodic cells with one added atom of the guest. Many starts were proposed by a learned potential, and r²SCAN found every structure here, with a cutoff of 330 eV, coarse grids and a held total spin. Energies are single points at those structures, with a free spin and the program's search for lower electronic states, in r²SCAN, r²SCAN+rVV10 and PBEsol at 570 eV, and in HSE06 and DD-PBE0 at 510 eV. (The cutoffs are smooth, and the program's warnings quote their upper ends, 10% higher.) Another method may prefer another site, spin or path than r²SCAN's. DD-PBE0 is PBE0 with 1/ε∞ of exact exchange, here 0.22. A full shell with a wide gap was tested for a magnetic state only in r²SCAN. There is no spin–orbit coupling, and no thermal or zero-point term. A cell's highest filled and lowest empty Kohn–Sham levels are given where they lie at the guest, shifted for its images, which can put them outside the gap.", "cells": "The film is modelled by 6 periodic cells, with no surface, which were chosen from 12 for a low energy and a wide gap. First the learned potential PET-MAD-S 1.6 quenched them from the melt at a median rate of about 70 K/ps, with springs to keep hot anions from pairing. r²SCAN, in an earlier build of our DFT code, then aged each by keeping whichever of over 100 local disturbances lowered it, and r²SCAN+rVV10 relaxed it to zero stress. This record uses 3 of them.", "check_against_measurements": "We found no measured energy of solution or charge level to check these against. Ten ions' bonds in silica, two silicate glasses and As₂Se₃ were a mean of 3.7% from those in X-ray absorption, and mostly too long, which missed our mark of 3%. The measured ions have compensating charges nearby, which these lack, and six are in a glass of another composition.", "known_errors": "Cells scatter by a median 0.14 eV, and in 10 trials another seed's first search moved the stablest energy by a mean of 0.15 eV (each about 6% of a typical one), and at worst by 0.65 eV. In cells four times as large, 9 energies at charge +1 moved by a mean of 0.02 eV (about 1%), 16 at +2 by 0.10 eV (2%), and 10 at higher charges by 0.25 eV (5%), and at worst by 0.53 eV. About a tenth of charged sites have a potential that is centred away from the guest, and can be further off. VASP's r²SCAN, at the same structures, differed from 21 energies of solution by a mean of 0.04 eV (1.5%). A search twice as hard found a site over 0.1 eV lower for 16 of 81 charges, and ended that much higher for 3. Real films have rarer and deeper sites, and other defects, than a few small cells do, and their density may differ.", "film_alone": {"atoms_in_a_cell": {"O": 72, "Zr": 36}, "density_g_per_cm3": 5.51, "r²SCAN_permittivity_at_Γ_as_a_median_of_three_cells": {"static": 21.48, "optical": 4.61}, "gap_at_Γ_eV": {"r²SCAN": 4.1, "r²SCAN+rVV10": 4.09, "PBEsol": 3.59, "HSE06": 5.17, "DD-PBE0": 5.66}}, "definitions": "An energy of solution is that of moving one atom from its own crystal (hcp Cd, relaxed in each semilocal method on a dense mesh), or from the vacuum, to the lowest site found in a cell. Any electrons go to or from the middle of that method's gap. A real contact sets another Fermi level, and each eV higher adds the charge × 1 eV, so a negative energy needn't mean that the metal dissolves. A charge is the whole cell's, and needn't be the guest's oxidation state. Its images are corrected by Kumagai and Oba's scheme. Charges from 0 to +2 were tried. A learned potential relaxed over 100 starts in a cell, in its voids and its bonds, and at each charge r²SCAN relaxed the lowest few and some others. In cell 1 r²SCAN also started from low sites found there for Ru, Nb and Pt. In cell 2 r²SCAN also started from low sites found there for Sn, Ru and Pd. In cell 3 r²SCAN also started from low sites found there for Cr, Ir and Au. The guest replaces no atom, so a slow reaction with the film could end lower. A charge has values only if r²SCAN leaves no loose electron, hole or spin in the film in at least half of the cells, though the film's own bonds may take up or give a pair of electrons. A level under 0 or over the gap lies in a band. Two of the film's atoms count as bonded up to 0.33 Å over their covalent radii's sum, unless both are Si, Ge, B or P and they share two or more N, O or C neighbours. A bond is listed as broken or made only if their distance also changes by over 0.5 Å, and a metal's contacts with metals, Si or Ge aren't listed.", "stablest_charge_at_mid-gap": {"r²SCAN": "+2", "r²SCAN+rVV10": "+2", "PBEsol": "+2", "HSE06": "+2", "DD-PBE0": "+2"}, "its_mean_energy_of_solution_eV": {"from_its_crystal": {"r²SCAN": -0.84, "r²SCAN+rVV10": -1.06, "PBEsol": -0.58}, "from_the_free_atom": {"r²SCAN": -1.91, "r²SCAN+rVV10": -2.39, "PBEsol": -1.77, "HSE06": -1.75, "DD-PBE0": -1.69}}, "mean_charge_levels_over_the_valence_edge_eV": {"r²SCAN": {"+2/0": 3.33}, "r²SCAN+rVV10": {"+2/0": 3.32}, "PBEsol": {"+2/0": 2.86}, "HSE06": {"+2/0": 4.06}, "DD-PBE0": {"+2/0": 4.26}}, "methods_agree_on": {"the_stablest_charge": true, "the_sign_from_its_crystal": true, "the_sign_from_the_free_atom": true}, "by_charge": {"0": {"mean_from_its_crystal_eV": {"r²SCAN": 1.73, "r²SCAN+rVV10": 1.49, "PBEsol": 1.56}, "mean_from_the_free_atom_eV": {"r²SCAN": 0.66, "r²SCAN+rVV10": 0.16, "PBEsol": 0.36, "HSE06": 1.19, "DD-PBE0": 1.18}, "r²SCAN_lowest_sites": {"cell 1": {"from_its_crystal_eV": 1.88, "film's_bonds_changed": {"broken": {"Zr–O": 2}, "made": {"Zr–O": 3}}, "neighbours_Å": "O 2.38, O 2.42, O 2.46, O 2.48, Zr 2.91, Zr 3.10", "guest's_Bader_charge_e": 0.37, "cell's_moment_μB": 0, "highest_filled_level": {"over_the_film's_valence_edge_eV": 2.07, "share_on_the_guest": 0.33}, "atoms_within_3.6_Å_of_the_guest_xyz": "O 1.40 -1.69 0.93; O -1.68 0.24 1.72; O -1.41 -2.01 0.03; O -0.25 -0.69 -2.37; O 2.28 0.70 1.37; Zr -1.76 2.24 0.60; O 2.49 0.98 -1.23; Zr 1.03 2.69 -1.13; O -2.95 0.89 -0.68; Zr 3.08 -0.76 0.09; Zr -2.28 -0.08 -2.47; O 0.62 1.73 -2.94; O -1.15 2.90 -1.52; Zr -2.34 -1.73 1.93; Zr 1.77 0.02 -3.01; Zr 0.11 -3.56 0.34"}, "cell 2": {"from_its_crystal_eV": 1.72, "film's_bonds_changed": {"made": {"Zr–O": 1}}, "neighbours_Å": "O 2.41, O 2.50, Zr 3.08, Zr 3.09", "guest's_Bader_charge_e": 0.32, "cell's_moment_μB": 0, "highest_filled_level": {"over_the_film's_valence_edge_eV": 2.39, "share_on_the_guest": 0.37}, "atoms_within_3.6_Å_of_the_guest_xyz": "O -1.31 -1.71 -1.07; O 0.86 -0.92 2.16; O 1.61 1.82 -1.25; O 1.04 -0.79 -2.42; O 2.71 -0.69 -0.09; O -0.24 2.42 1.59; Zr -1.99 1.30 1.96; Zr 0.20 3.06 -0.37; O -2.93 -0.51 1.15; Zr -1.06 -1.05 -2.89; Zr 2.83 -0.61 1.99; O -2.60 0.44 -2.34; O 2.89 1.56 1.41; Zr -2.42 -2.61 0.42"}, "cell 3": {"from_its_crystal_eV": 1.59, "film's_bonds_changed": {"made": {"Zr–O": 1}}, "neighbours_Å": "O 2.32, O 2.37, O 2.52, Zr 2.98", "guest's_Bader_charge_e": 0.37, "cell's_moment_μB": 0, "highest_filled_level": {"over_the_film's_valence_edge_eV": 2.08, "share_on_the_guest": 0.34}, "atoms_within_3.6_Å_of_the_guest_xyz": "O -0.61 -2.21 0.39; O -0.88 -0.77 -2.05; O -0.97 0.85 2.17; O 2.25 -1.62 -0.48; O -2.02 2.13 0.02; O 2.59 0.76 1.22; Zr 2.35 1.62 -0.84; Zr 0.75 2.04 2.11; O 0.78 2.94 -0.11; Zr -2.21 -2.03 -1.16; Zr -0.87 2.90 -1.46; O 0.68 1.95 -2.68; Zr 1.09 -3.29 -0.16; O -3.44 -0.30 -0.82"}}}, "+2": {"mean_from_its_crystal_eV": {"r²SCAN": -0.84, "r²SCAN+rVV10": -1.06, "PBEsol": -0.58}, "mean_from_the_free_atom_eV": {"r²SCAN": -1.91, "r²SCAN+rVV10": -2.39, "PBEsol": -1.77, "HSE06": -1.75, "DD-PBE0": -1.69}, "r²SCAN_lowest_sites": {"cell 1": {"from_its_crystal_eV": -0.22, "charge_correction_in_that_eV": 0.28, "film's_bonds_changed": "none", "neighbours_Å": "O 2.14, O 2.19, O 2.25, O 2.33, O 2.34, O 2.62", "guest's_Bader_charge_e": 1.28, "cell's_moment_μB": 0, "atoms_within_3.6_Å_of_the_guest_xyz": "O -0.82 1.77 -0.88; O 1.41 -1.41 0.90; O -1.50 -1.67 -0.04; O -1.55 0.59 1.64; O -0.25 -0.32 -2.31; O 2.04 1.05 1.28; O 2.28 1.39 -1.29; Zr 3.02 -0.38 -0.01; Zr 0.03 -3.24 0.28; Zr -2.27 0.45 -2.34; Zr -2.01 2.53 0.66; Zr -2.42 -1.34 1.88; O 0.71 -2.84 -1.67; Zr 0.83 3.06 -1.23; O 2.68 -1.05 -1.89; Zr 1.95 -0.38 2.86; O -3.26 1.18 -0.59; Zr 1.67 0.42 -3.10"}, "cell 2": {"from_its_crystal_eV": -1.17, "charge_correction_in_that_eV": 0.28, "film's_bonds_changed": {"made": {"Zr–O": 1}}, "neighbours_Å": "O 2.22, O 2.23, O 2.27, O 2.33, O 2.47, O 2.53", "guest's_Bader_charge_e": 1.33, "cell's_moment_μB": 0, "atoms_within_3.6_Å_of_the_guest_xyz": "O -1.60 -1.28 -0.85; O -0.97 1.85 0.78; O 0.49 -0.67 2.11; O 2.29 -0.45 -0.04; O 0.63 -0.56 -2.32; O 1.10 1.95 -1.19; Zr 2.49 -0.36 2.05; Zr -1.48 -0.79 -2.80; Zr -0.21 3.35 -0.47; O 2.47 1.81 1.46; Zr 2.42 -1.63 -1.78; O 0.93 -3.02 -1.37; O -3.35 -0.22 1.17; Zr -2.51 1.51 2.04; Zr 3.19 1.52 -0.69"}, "cell 3": {"from_its_crystal_eV": -1.12, "charge_correction_in_that_eV": -0.01, "film's_bonds_changed": {"broken": {"Zr–O": 18}, "made": {"Zr–O": 19}}, "neighbours_Å": "O 2.15, O 2.18, O 2.30, O 2.35, O 2.38, O 2.50", "guest's_Bader_charge_e": 1.31, "cell's_moment_μB": 0, "atoms_within_3.6_Å_of_the_guest_xyz": "O 0.90 -0.11 1.95; O 1.61 -1.23 -0.81; O -0.34 0.01 -2.27; O 0.25 2.24 -0.66; O -1.83 0.50 1.43; O -0.68 -2.17 1.04; Zr -1.51 1.74 -1.89; Zr 0.62 -2.10 -2.33; Zr -0.38 1.12 3.05; Zr -2.44 -1.43 1.95; O -3.12 0.48 -1.41"}}}}, "charges_with_no_value": {"+1": "In r²SCAN an electron lies in the film, away from the guest, in most or all of the cells."}, "run_times": ["the guest's starting places, by geometry alone, 3 runs: 6 to 8 s each on 4 vCPUs (AMD EPYC 9755).", "relaxations with a learned potential, and not DFT, 18 runs (109 atoms): 4 to 16 s each on one shared H100.", "relaxations at each charge, in r²SCAN at the searches' cutoff, in our DFT code, 3 runs (109 atoms): 37 to 45 s each on one H100.", "relaxations at each charge, in r²SCAN at the searches' cutoff, in our DFT code, 7 runs (109 atoms): 184 to 410 s each on 4 vCPUs (AMD EPYC 9755).", "single points in r²SCAN, then r²SCAN+rVV10, then PBEsol, with the search for lower states, in our DFT code, 9 runs (108 to 109 atoms): 92 to 296 s each on 8 vCPUs (AMD EPYC, AMD EPYC 9755).", "single points in HSE06, then DD-PBE0, with the search for lower states, in our DFT code, 3 runs (108 atoms): 14 to 18 s each on one H200.", "relaxations of the film with the guest taken out, in r²SCAN at the searches' cutoff, in our DFT code, 4 runs (108 atoms): 198 to 676 s each on 4 vCPUs (AMD EPYC 9755).", "single points in r²SCAN, with the search for lower states, in our DFT code, 3 runs (108 atoms): 112 to 177 s each on 8 vCPUs (AMD EPYC 9755).", "single points in HSE06, then DD-PBE0, with the search for lower states, in our DFT code, 6 runs (109 atoms): 15 to 22 s each on one H100.", "the free atom in r²SCAN, in our DFT code (1 atoms): 21 s on 8 vCPUs (AMD EPYC).", "the free atom in r²SCAN+rVV10, in our DFT code (1 atoms): 33 s on 8 vCPUs (AMD EPYC).", "the free atom in PBEsol, in our DFT code (1 atoms): 8 s on 8 vCPUs (AMD EPYC).", "the free atom in HSE06, in our DFT code (1 atoms): 29 s on 8 vCPUs (AMD EPYC).", "the free atom in DD-PBE0, in our DFT code (1 atoms): 40 s on 8 vCPUs (AMD EPYC 9755).", "the guest's own crystal, relaxed in r²SCAN, in our DFT code (2 atoms): 21 s on 8 vCPUs (AMD EPYC).", "the guest's own crystal, relaxed in r²SCAN+rVV10, in our DFT code (2 atoms): 26 s on 8 vCPUs (AMD EPYC).", "the guest's own crystal, relaxed in PBEsol, in our DFT code (2 atoms): 16 s on 8 vCPUs (AMD EPYC)."]}